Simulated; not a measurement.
{"series": "The residual resistivity of amorphous Mo–Si–C with about 40 at.% C", "what_changes": "the share of Si, in place of Mo", "about": "These values are gathered from the members' own records, and the series may have further members that aren't given here. A pair of members is compared in the methods that have both. The methods disagree on it if two put it in opposite orders, each by more than any stated margin, and it's otherwise too close to tell if one is within that margin. Signs are counted likewise. A percentage is null where the mean size is within the margin. Agreement between methods doesn't show that they're right.", "quantities": [{"quantity": "the residual resistivity, in µΩ·cm", "methods_and_checks": ["The Kubo–Greenwood formula on plane-wave DFT in VASP, with our own extrapolation from an added scattering rate η to none, in three glasses of about 140 atoms that a learned potential quenched, with their atoms at rest after relaxations by a learned potential and then PBEsol. The cells' scatter leaves a value unsure by several per cent or more, in all the methods alike, so close members' order is unsure. We haven't tested the size of the glass's cell, or the speed of its quench. This method missed its lab check on glasses. r²SCAN (or PBEsol, for one with moments) was off by a factor of 1.5 on average, where our limit for passing is 1.35, against the measured resistivities of 14 amorphous alloys of transition metals with Si, Al or N. It was too low for 12 of them, and sevenfold too low for the richest in Si. It also put two of Ti with Si in the wrong order, among three pairs that differ only in composition. All were of two elements, only one had N, and none had Cu, Ru, Rh, Ir, B, C, O or two transition metals."], "members": [{"member": "12.1 at.% Si", "note": "Up to 23 of a cell's light atoms ended within 1.6 Å of another, and so are bonded to each other.", "r²SCAN": 189.0, "PBEsol": 183.0, "LDA": 182.0}, {"member": "24.3 at.% Si", "note": "In our lab check, glasses with 65% of Si or more came out too low, by up to sevenfold. Up to 36 of a cell's light atoms ended within 1.6 Å of another, and so are bonded to each other.", "r²SCAN": 260.0, "PBEsol": 245.0, "LDA": 244.0}], "agreement": {"margin": 10.0, "all methods": {"on_each_member's_sign": {"agree": 2, "disagree": 0}, "on_each_pair's_order": {"agree": 1, "disagree": 0}}, "PBEsol against r²SCAN": {"on_each_member's_sign": {"agree": 2, "disagree": 0}, "on_each_pair's_order": {"agree": 1, "disagree": 0}, "mean_difference": -10.5, "mean_absolute_difference_as_percent_of_the_mean_size": 4.7, "mean_absolute_difference_in_changes_between_members_as_percent_of_their_mean_size": 12.7}, "LDA against r²SCAN": {"on_each_member's_sign": {"agree": 2, "disagree": 0}, "on_each_pair's_order": {"agree": 1, "disagree": 0}, "mean_difference": -11.5, "mean_absolute_difference_as_percent_of_the_mean_size": 5.1, "mean_absolute_difference_in_changes_between_members_as_percent_of_their_mean_size": 12.7}}}]}